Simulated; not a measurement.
{"formula": "ZnPd2AuO6", "space_group": "Cmmm", "property": "magnetic ground state among collinear orders", "method": {"name": "r²SCAN", "program": "dft", "known_error": "On oxides and halides that come out as metals without a U in our tests, it told rightly whether a magnet has a net moment or is an antiferromagnet in 25 of 44, and gave moments to 32 of 38 that have no magnetic order. Its competing phases and elements may have used any of our builds. Put on one zero, their energies agreed within 0.13 meV per atom in nine of ten, but about one magnetic run in fifty ended in another state."}, "notes": ["The moments are spins alone, and a site's is that within a sphere whose radius is about 0.4 of its atom's shortest bond.", "A label such as O2 counts that element's sites, in the structure's order.", "The values with spin–orbit coupling rest on a further run, with no atom moved and the spins started along c. All the others leave it out.", "Without a U, r²SCAN can turn an insulating oxide or halide with moments into a metal.", "r²SCAN can give a metal moments that are too large, or that the real one lacks, and can choose the wrong order."], "caution": "Some of these results are doubtful; see the notes after them.", "values": {"magnetic_order": "antiferromagnetic", "kind_of_order_is_decided_in_this_method": true, "net_moment_μB_per_formula_unit": 0.0, "site_moments_μB": {"Pd": [0.23, -0.23], "O2": [0.05, -0.05]}, "with_spin_orbit": {"sizes_of_spin_moments_μB": {"Pd": 0.22}}, "without_it_on_the_same_k_points": {"sizes_of_spin_moments_μB": {"Pd": 0.23}}, "list_of_orders": [{"order": "the ground state's order (spins opposed in all of the Pd–Pd pairs at 3.52 Å and none at 4.97 Å)", "energy_meV_per_magnetic_atom": -5.0}, {"order": "spins opposed in none of the Pd–Pd pairs at 3.52 Å and all at 4.97 Å", "energy_meV_per_magnetic_atom": -2.5}, {"order": "no moments", "energy_meV_per_magnetic_atom": 0}]}, "structure": {"cell": {"a": 7.051, "b": 9.952, "c": 3.253}, "sites": [["Zn", "2a", 0, 0, 0], ["Pd", "4f", 0.25, 0.25, 0.5], ["Au", "2b", 0.5, 0, 0], ["O", "4j", 0, 0.1481, 0.5], ["O", "8p", 0.2091, 0.3706, 0]], "relaxed_in": "r²SCAN", "starting_structure": "a calculated one, made by putting other elements into a structure from the Materials Project or the Crystallography Open Database and relaxing it with the learned potential PET-OMat"}, "ground_state": {"method": "r²SCAN", "program": "dft", "energy_above_hull_meV_per_atom": 34}, "notes_on_the_results": {"notes": ["By their coarse meshes of k-points, the list's energies can be several meV off.", "Spins are parallel out to 3.25 Å, and opposed in all of the Pd–Pd pairs at 3.53 Å and in all at 4.80 Å. The spins form alternating (100) layers, 3.5 Å apart.", "This is the lowest state found from eight collinear starts. The list's distances and energies, per Pd, are from rougher runs with fewer k-points, on the structure relaxed from parallel spins. With the two compared states relaxed and with the full k-points, this state lies 7.1 meV per Pd below the state without moments."]}}